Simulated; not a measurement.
{"formula": "Bi3Se2S2Cl", "space_group": "C2/m", "property": "relaxed structure and formation energy", "method": {"name": "r²SCAN+rVV10", "program": "dft"}, "notes": ["A learned potential took the relaxation's first steps, and DFT finished it. No distortion of lower symmetry was looked for, except any that an order of spins or orbitals brings, so the crystal may be unstable against one.", "The values with spin–orbit coupling rest on a further run, with no atom moved. All the others leave it out. In our tests on four compounds of Pb, formation energies lay 0.12 eV per atom below measured enthalpies on average without the coupling, and 0.03 below with it.", "The hull is built from a list of measured and predicted phases of these elements, in the same method. Most of those were relaxed by a learned potential and then loosely by DFT, which in a few left the potential's cell as it was.", "Without spin–orbit coupling, which lowers free atoms of Tl, Pb, Bi and Po, the cohesive energy is too high.", "A label such as Bi1 counts that element's sites, in the structure's order.", "Our list of phases has no other structure of this formula, so none was compared.", "Its two gaps alone don't show whether spin–orbit coupling has inverted the bands.", "Without spin–orbit coupling, the gap in r²SCAN+rVV10 of a compound of Pb, Bi or Po can be far wider than the real one, as it is in PbTe and Bi₂Te₃.", "With spin–orbit coupling a gap in r²SCAN+rVV10 is usually too narrow, unless the bands are inverted, so it needn't be nearer the real one than the gap without."], "caution": "Some of these results are doubtful; see the notes after them.", "values": {"formation_energy_eV_per_atom": -0.562, "energy_above_hull_meV_per_atom": 27, "cohesive_energy_eV_per_atom": 3.13, "band_gap_eV": 0.62, "gap_is_direct": false, "least_direct_gap_eV": 1.14, "density_g_per_cm3": 7.08, "volume_Å3_per_atom": 25.92, "magnetic_order": "none", "formation_energy_with_spin_orbit_eV_per_atom": -0.452, "band_gap_with_spin_orbit_eV": 0.11, "least_direct_gap_with_spin_orbit_eV": 0.43, "dimensions_of_bonding": 3, "is_polar": false, "nearest_neighbours_Å": {"Bi–S": 2.77, "Bi–Se": 2.81, "Bi–Cl": 3.27}, "neighbours": {"Bi1": "4 S at 2.81 Å and 2 Se at 2.87 Å [BiS₄Se₂ octahedron, angles 84 to 96°]", "Bi2": "3 S (1 at 2.77 and 2 at 3.13 Å), 3 Se (2 at 2.81 and 1 at 3.27 Å) and 2 Cl at 3.27 Å", "Se": "4 Bi (2 at 2.81, 1 at 2.87 and 1 at 3.27 Å)", "S": "5 Bi (1 at 2.77, 2 at 2.81 and 2 at 3.13 Å)", "Cl": "4 Bi at 3.27 Å"}, "lowest_mixture_of_other_formulas": [{"formula": "Bi2Se2S", "space_group": "R-3m", "share_of_atoms": 0.625, "formation_energy_eV_per_atom": -0.445, "structure_is_by_analogy": true}, {"formula": "BiSCl", "space_group": "Pnma", "share_of_atoms": 0.375, "formation_energy_eV_per_atom": -0.831, "structure_is_from": "the Materials Project"}], "energy_above_that_mixture_meV_per_atom": 27}, "structure": {"cell": {"a": 12.79, "b": 4.043, "c": 8.71, "beta": 112.96}, "sites": [["Bi", "2a", 0, 0, 0], ["Bi", "4i", 0.2018, 0, 0.7269], ["Se", "4i", 0.1674, 0, 0.3347], ["S", "4i", 0.3638, 0, 0.0505], ["Cl", "2d", 0, 0.5, 0.5]], "relaxed_in": "r²SCAN+rVV10", "before_relaxation": {"source": "a calculated one, made by putting other elements into a structure from the Materials Project or the Crystallography Open Database and relaxing it with the learned potential PET-OMat", "space_group": "C2/m", "cell": {"a": 13.533, "b": 3.986, "c": 9.925, "beta": 120.6}, "sites": [["Bi", "2a", 0, 0, 0], ["Bi", "4i", 0.192, 0, 0.7528], ["Se", "4i", 0.197, 0, 0.3206], ["S", "4i", 0.374, 0, 0.0546], ["Cl", "2d", 0, 0.5, 0.5]]}}, "notes_on_the_results": {"notes": ["With a gap as narrow as this crystal's, r²SCAN+rVV10 can put the wrong valley lowest, as it does in Ge.", "The crystal's relaxation moved far from the starting structure.", "Through its 2 Se and 4 S, Bi1 shares edges with 8 Bi, and corners with 6 Bi (Bi–S/Se–Bi 144 to 153°). Through its 3 Se, 3 S and 2 Cl, Bi2 shares faces with 2 Bi, edges with 8 Bi, and corners with 5 Bi.", "The formation energy is relative to rhombohedral Bi, trigonal Se, orthorhombic S₈ and Cl₂ molecules.", "No moments survive from a start with parallel spins.", "The band gap is indirect, from a point near k = (0, 0.21, 0.5) to the zone-boundary point k = (1, 0, −0.5). The least direct gap lies at the zone-boundary point k = (1, 0, −0.5). Here k is in the reciprocal axes of the conventional cell."], "on_the_method": {"known_error": "On compounds with a large volume per atom in our tests, it missed measured formation enthalpies by 0.06 eV per atom and volumes by 1.7% on average. Its competing phases and elements may have used any of our builds. Put on one zero, their energies agreed within 0.13 meV per atom in nine of ten, but about one magnetic run in fifty ended in another state."}}, "run_times": {"relaxation_and_ground_state": ["The learned potential PET-MAD, first guess at the structure, which DFT may not use (8 atoms): 14 s on 4 vCPUs (AMD EPYC).", "r²SCAN+rVV10 single point, 2 runs (8 atoms): 11 s (48 k-points, spin-polarised) and 11 s (72 k-points) on 4 vCPUs (Intel Xeon).", "r²SCAN+rVV10 relaxation, 3 runs (8 atoms): from 9 s (108 k-points, 2 steps) to 17 s (200 k-points, 4 steps) on 16 vCPUs (Intel Xeon), summing to 42 s.", "r²SCAN+rVV10 single point with band energies, 2 runs (8 atoms, 108 k-points): 8 s (bands at 59 k-points) and 12 s (bands at 198 k-points) on 16 vCPUs (Intel Xeon).", "r²SCAN+rVV10 single point with band energies (8 atoms, 108 k-points, bands at 11 k-points): 9 s on 4 vCPUs (Intel Xeon).", "r²SCAN+rVV10+SOC single point with band energies, 2 runs (8 atoms, 72 k-points): 11 s (with a search for the band edges over many further k-points) and 12 s (bands at 11 k-points) on 16 vCPUs (Intel Xeon).", "Together these used 26 vCPU-minutes."]}}